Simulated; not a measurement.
{"formula": "Rb3KCe2Se6", "space_group": "C2/m", "property": "effective masses", "method": {"name": "r²SCAN+rVV10 without spin–orbit coupling or phonons, as the bare bands' conductivity masses, averaged over each edge's carriers at 300 K", "program": "The DFT code and BoltzTraP2 26.3.1"}, "notes": ["A carrier's mass is the harmonic mean over directions.", "The distance to the next band is the least at one k-point, among the states within 0.1 eV of the edge.", "A density-of-states mass gives the effective density of states at 300 K, and can lie under the conductivity mass where a band isn't parabolic.", "Values are capped at 50 mₑ. A heavier mass is only rough, and the interpolation's noise can make it far too light.", "Coordinates of k are in the reciprocal axes of the conventional cell.", "The remaining notes are on the crystal's structure and ground state.", "r²SCAN leaves the 4f electron of trivalent Ce at the Fermi level, which can make an insulator a metal. A partly filled 4f shell has several states in r²SCAN, and a calculation can end in one that is up to 0.1 eV per atom above the lowest."], "caution": "Some of these results are doubtful; see the notes after them.", "structure": {"cell": {"a": 20.059, "b": 4.367, "c": 9.419, "beta": 106.6}, "sites": [["Rb", "2a", 0, 0, 0], ["Rb", "4i", 0.3455, 0, 0.6679], ["K", "2c", 0, 0, 0.5], ["Ce", "4i", 0.3329, 0, 0.1691], ["Se", "4i", 0.1729, 0, 0.635], ["Se", "4i", 0.1797, 0, 0.0496], ["Se", "4i", 0.4729, 0, 0.2401]], "relaxed_in": "r²SCAN+rVV10", "starting_structure": "a calculated one from the Alexandria database"}, "values": {"electron_mass_mₑ": 46, "electron_masses_by_direction_mₑ": {"along b": 16, "along c": "over 50", "normal to the bc plane": "over 50"}, "electron_density_of_states_mass_mₑ": 34, "effective_density_of_conduction_states_at_300_K_per_cm3": 5e+21, "conduction_bottom_at": "zone-boundary point k = (0.5, 0.5, −0.5)", "distance_to_the_next_conduction_band_eV": 0.0, "hole_mass_mₑ": 2.0, "hole_masses_by_direction_mₑ": {"along b": 0.86, "along c": 3.1, "normal to the bc plane": "over 50"}, "hole_density_of_states_mass_mₑ": 3.1, "effective_density_of_valence_states_at_300_K_per_cm3": 1.4e+20, "valence_top_at": "Γ", "distance_to_the_next_valence_band_eV": 0.06}, "ground_state": {"method": "r²SCAN+rVV10", "program": "dft", "energy_above_hull_meV_per_atom": 22, "magnetic_order": "none"}, "notes_on_the_results": {"notes": ["Electrons, whose edge lies at the zone-boundary point k = (0.5, 0.5, −0.5): 15.5 mₑ along b, 900 along c and 11000 normal to the bc plane, with a harmonic mean of 45.6. Their density-of-states mass, with all bands and valleys, is 34.0 mₑ. Two bands meet at the edge, to within 5 meV.", "Holes, whose edge lies at Γ: 0.86 mₑ along b, 3.11 along c and 160 normal to the bc plane, with a harmonic mean of 2.02. Their density-of-states mass, with all bands and valleys, is 3.14 mₑ. At the edge's own wavevector, the next band lies 0.13 eV lower. Among the states within 0.1 eV of the edge, that vertical distance falls to about 0.06 eV.", "With spin–orbit coupling the valence top is at a point near k = (0.33, 0, 0), so the holes' masses may differ from these.", "The gap of these bands, 0.85 eV, is well under HSE06's with spin–orbit coupling, 1.52, so their edges may be other states than the real ones, or have other shapes.", "The conduction band may be cerium's 4f, which r²SCAN misplaces.", "The remaining notes are on the crystal's structure and ground state.", "At its size, the gap in r²SCAN+rVV10 is typically 20 to 40% too narrow, by our tests, and can be under half the real one.", "Its Ce comes out tetravalent, with no moment, which is doubtful in a compound without N, O, F or Cl: in our tests Ce was trivalent in all 30 such compounds that had a gap and a measured structure, though most of their formulas ask for that. So the real crystal, if it exists, may have moments on Ce, and then a narrower gap or none, whatever the method's usual error."], "on_the_method": {"known_error": "We have no test on bands as narrow as its electrons', whose masses depend strongly on the functional, and whose real carriers often hop as small polarons."}}, "run_times": {"this_property": ["r²SCAN+rVV10 single point with band energies, 5 runs (12 atoms, 64 k-points): from 18 s (bands at 50 k-points) to 40 s (bands at 294 k-points) on 16 vCPUs (Intel Xeon), summing to 2.5 min.", "r²SCAN+rVV10 single point with band energies (12 atoms, 64 k-points, bands at 1 k-point): 22 s on 4 vCPUs (Intel Xeon).", "BoltzTraP2, band interpolation and Boltzmann transport (12 atoms, 18 bands, 560 irreducible k-points): 9 s on 4 vCPUs (AMD EPYC).", "Together these used 42 vCPU-minutes."]}}